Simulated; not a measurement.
{"formula": "Pd2Au13", "space_group": "P-1", "property": "orbital make-up of the electronic states", "method": {"name": "r²SCAN, with Löwdin's projections of the states", "program": "our DFT code", "known_error": "In our tests on 61 crystals, our DFT code and VASP agreed within 0.05 eV on a centre and 1 point on a share nine times in ten, but another choice of orbitals often changes a share by 10 to 60% of itself, and typically moves a centre by 0.1 eV, or by 0.3 for an early metal's d and 0.7 for a metal's p."}, "notes": ["Our DFT code projects the states on free atoms' orbitals, made orthogonal by Löwdin's method, and our own script averages over energy, so counts and shares are approximate.", "A shell's centre is the mean energy of the middle 80% of its filled states, over all its element's atoms, and its marks are the means around their 10% and 90% points. Its count includes its share of the bonds, so a formally empty shell has one too.", "Energies are from the Fermi level, and states are counted down to −12 eV. A shell may have gaps between its marks, so its centre is a mean and needn't be a level. Weight in a distant band can pull a mark far out, and the centre too.", "Densities of states are of both spins, and are converged to about 5%, except beside narrow peaks and in dips. Those at the Fermi level are averaged over about 0.1 eV, so beside a steep edge they take in its tail.", "These states are calculated without spin–orbit coupling, which would split Au 5d."], "caution": "Some of these results are doubtful; see the notes after them.", "structure": {"cell": {"a": 4.995, "b": 7.101, "c": 7.674, "alpha": 72.05, "beta": 83.82, "gamma": 90.15}, "sites": [["Pd", "2i", 0.0678, 0.1339, 0.6004], ["Au", "1a", 0, 0, 0], ["Au", "2i", 0.1324, 0.2611, 0.2065], ["Au", "2i", 0.1991, 0.3981, 0.7998], ["Au", "2i", 0.2642, 0.5319, 0.4011], ["Au", "2i", 0.3329, 0.6659, 0.9987], ["Au", "2i", 0.396, 0.8032, 0.5964], ["Au", "2i", 0.4656, 0.9318, 0.2021]], "relaxed_in": "r²SCAN", "starting_structure": "a calculated one from the Alexandria database"}, "values": {"filled_shells": {"Pd 4d": {"electrons_per_atom": 9.5, "centre_eV": -2.16, "lower_mark_eV": -4.9, "upper_mark_eV": -1.0}, "Au 5d": {"electrons_per_atom": 9.8, "centre_eV": -4.23, "lower_mark_eV": -6.3, "upper_mark_eV": -2.1}}, "states_at_the_fermi_level_per_eV_per_atom": 0.28, "mean_states_per_eV_per_atom_in_ranges_from_the_fermi_level": {"−1.5 to 0 eV": 0.65, "−0.3 to 0 eV": 0.28, "0 to 0.3 eV": 0.29, "0 to 1.5 eV": 0.27}, "shares_at_the_fermi_level_percent": {"Au 5d": 26, "Pd 4d": 16, "the rest": 57}, "states_at_the_fermi_level_per_eV_per_atom_of_its_element": {"Pd 4d": 0.35, "Au 5d": 0.086}}, "ground_state": {"method": "r²SCAN", "program": "our DFT code", "energy_above_hull_meV_per_atom": 3, "magnetic_order": "none"}, "notes_on_the_results": {"notes": ["Within 1.5 eV of the Fermi level the density of states, per eV and atom and averaged over about 0.1 eV, is highest (1.36) at −1.40 eV. Within 1.5 eV of the Fermi level it is lowest (0.25) at +1.20 eV.", "The rest of the states lies in shells that aren't named, such as most elements' outer s, or in no orbital, as between the atoms. At the Fermi level it is so large that the named shells are a poor description. Most metals' empty p shells aren't projected on, so their neighbours' counts and shares take in part of that weight."]}, "run_times": {"this_property": ["Our DFT code, r²SCAN single point with density of states (15 atoms, 210 k-points, 1,170-point k-mesh for the density of states): 2.1 min on 16 vCPUs (AMD EPYC)."]}}